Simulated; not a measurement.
{"formula": "Nb6NiIr", "space_group": "Pm-3", "property": "electric field gradients and quadrupole couplings", "method": {"name": "r²SCAN", "program": "dft", "known_error": "In our tests on 74 crystals, 83 quadrupole couplings of various elements lay typically 10% from the measured ones, and within 25% four times in five, though small ones can be far off."}, "notes": ["The gradients are for atoms at rest. Vzz is the tensor's principal value of largest size. A coupling is the size of eQVzz/h, for the isotope's tabulated quadrupole moment Q (Stone, IAEA, INDC(NDS)-0833, 2021).", "Spin–orbit coupling is left out, which can move the gradients at and beside Ir. In our tests it moved some heavy elements' by next to nothing, and Bi's in Bi₂Se₃ by over half."], "structure": {"cell": {"a": 5.111}, "sites": [["Nb", "6f", 0.2498, 0, 0.5], ["Ni", "1a", 0, 0, 0], ["Ir", "1b", 0.5, 0.5, 0.5]], "relaxed_in": "r²SCAN", "starting_structure": "a calculated one, made by putting other elements into a structure from the Materials Project or the Crystallography Open Database and relaxing it with the learned potential PET-OMat"}, "values": {"sites": {"Nb": {"Vzz_1e21_V_per_m2": 11.3, "asymmetry": 0.47, "Vzz_axis": "along ⟨100⟩ (towards a neighbouring Nb)", "isotope": "93Nb", "quadrupole_coupling_size_MHz": 87.3, "highest_NQR_line_MHz": 14.3}, "Ni": {"Vzz_1e21_V_per_m2": 0.0}, "Ir": {"Vzz_1e21_V_per_m2": 0.0}}}, "ground_state": {"method": "r²SCAN", "program": "dft", "energy_above_hull_meV_per_atom": 30, "magnetic_order": "none"}, "notes_on_the_results": {"notes": ["By Löwdin's projections, Nb's d orbitals hold 4.35 electrons, and dxy + dx²−y² − (dxz + dyz)/2 − dz² is −0.35, with z along the axis of Vzz. These counts move charge from anions to cations, so they compare only between sites with like neighbours, and to about 0.03 electron. A positive imbalance makes Vzz more positive, but uneven p orbitals, which aren't counted, often outweigh it."]}, "run_times": {"this_property": ["r²SCAN single point with electric field gradients (8 atoms, 3,456 k-points): 14 s on 16 vCPUs (AMD EPYC).", "r²SCAN single point with electric field gradients (8 atoms, 1,458 k-points): 22 s on 4 vCPUs (AMD EPYC).", "r²SCAN single point (8 atoms, 686 k-points): 15 s on 4 vCPUs (AMD EPYC).", "Together these used 6.2 vCPU-minutes."]}}